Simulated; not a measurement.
{"formula": "BaRh2Ge4S6", "space_group": "Pbca", "property": "point defect", "of": {"defect": "interstitial H"}, "method": {"name": "r²SCAN supercell at one k-point, searched from several starting structures in PBEsol, corrected for its size, and set against HSE06's band edges", "program": "VASP 6.6.1, with our DFT code for the band edges and the permittivity, and pydefect 0.10.1 for the correction", "known_error": "Hydrogen's levels were 0.07 eV from measured ones on average in eight semiconductors; formation energies were 0.5 eV off for Schottky and Frenkel pairs, nearly all in halides, and a like calculation of neutral oxygen vacancies was 0.8 eV off."}, "notes": ["Charges from +1 to −1 were calculated, in a supercell of 104 atoms whose images lie 8.4 Å apart. There, at one mean-value k-point, away from Γ, VASP relaxed 14 defect structures with PBEsol, and then, with r²SCAN, the best at each charge that the defect held. A relaxation stops, often at its first step in the second functional, once it is predicted to gain under 4 meV more in the first or 8 meV in the second, and that gain is counted. One that runs out of steps may have up to 50 meV left. The size correction (after Kumagai and Oba) uses a static permittivity of 16.2 to 18.6 by axis.", "H₂ is taken as no richer than at 1000 K and 1 bar, and all else is at 0 K. Steam and hydrogen's other gaseous compounds are counted only as solids at 0 K, so in a crystal that hydrogen reduces easily the true formation energy is higher.", "Only its likeliest places were calculated, so a lower one may have been missed. Only the nearest neighbours are listed, so longer bonds may be left out.", "The remaining notes are on the crystal's structure and ground state.", "The gap in r²SCAN is typically 20 to 30% too narrow, by our tests."], "caution": "Some of these results are doubtful; see the notes after them.", "values": {"host_band_gap_eV": 2.06, "stable_charges": [1, -1], "further_charges_may_be_stable": true, "transition_levels": [{"charges": "+1/-1", "above_valence_band_eV": 1.4, "below_conduction_band_eV": 0.66}], "formation_energy_with_fermi_level_at_valence_band_top_eV": {"+1": 0.31, "-1": 3.1}, "formation_energy_with_fermi_level_in_mid_gap_eV": 1.34, "growth_for_these_energies": {"favours_the_defect": "most", "chemical_potentials_from_elements_at_0_K_eV": {"H": -0.71}, "in_equilibrium_with": ["H₂ gas at 1000 K and 1 bar"]}}, "structure": {"cell": {"a": 5.93, "b": 29.333, "c": 5.989}, "sites": [["Ba", "4a", 0, 0, 0], ["Rh", "8c", 0.0126, 0.2005, 0.4953], ["Ge", "8c", 0.0815, 0.6234, 0.9187], ["Ge", "8c", 0.1101, 0.6841, 0.3799], ["S", "8c", 0.0041, 0.5516, 0.0044], ["S", "8c", 0.0119, 0.1135, 0.9625], ["S", "8c", 0.1258, 0.2233, 0.8813]], "relaxed_in": "r²SCAN", "starting_structure": "a measured one from the Crystallography Open Database"}, "ground_state": {"method": "r²SCAN", "program": "our DFT code", "energy_above_hull_meV_per_atom": 13, "magnetic_order": "none"}, "notes_on_the_results": {"notes": ["Aligned by the mean electrostatic potential, HSE06's valence-band top lies 0.27 eV below r²SCAN's, and its conduction-band bottom 0.20 eV above r²SCAN's, whose gap is 1.59 eV with the supercell's settings. Unless it is said below, a deep level stays put while those edges move, so its depth changes by that edge's shift.", "The level (+1/−1) is where those two charges cross, but the charge 0 may be stable between them, since the search for a trapped electron found only one that has at most a quarter of its orbital on any one atom, and whose depth this method can't give. The charge of −1 may not be stable at all, since the state at a charge of 0 may lie lower.", "At a charge of +1, it has 1 S at 1.38 Å. At a charge of −1, it has 1 Ge at 1.55 Å.", "These further numbers aren't settled. A state at a charge of 0 isn't counted, since a carrier might trap itself more deeply. If it is counted, then by r²SCAN's own states, at +1, 0 and −1, (+1/0) lies 0.07 eV inside the conduction band. A carrier in a wide orbital is counted from its band edge there, and moves with it from r²SCAN to HSE06. The energy of an electron in a wide orbital depends on the cell. At its one k-point, the perfect crystal's lowest empty level lies 0.21 eV above the conduction-band bottom. At a charge of 0 the search for a trapped electron found one that is bound by 0.16 eV, but only 23% of it lies on its leading atom. The distortion that traps the electron costs 0.53 eV, so that its light would peak at 1.37 eV."]}, "run_times": {"this_property": ["Our DFT code, r²SCAN single point (52 atoms, 18 k-points): 15 s on 16 vCPUs (AMD EPYC).", "Our DFT code, HSE06 single point with band energies (52 atoms, 9 k-points, bands at 2 k-points): 5.7 min on 32 vCPUs (AMD EPYC).", "Our DFT code, r²SCAN single point with band energies (52 atoms, 25 k-points, bands at 4 k-points): 20 s on 16 vCPUs (AMD EPYC).", "Our DFT code, r²SCAN DFPT Γ-point phonons, permittivity and Born charges with their ground state (52 atoms, 25 k-points, further k-points of its own for the field's response): 12 min on 16 vCPUs (AMD EPYC).", "pydefect, finite-size charge corrections, 35 runs: 2 to 13 s each on 4 vCPUs (AMD EPYC), summing to 3.4 min.", "Its runs, timed or not, include those on the perfect crystal, and any on an element, but not those behind its hull of competing phases."]}}